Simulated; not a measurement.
{"material": "ZnO with Be on 25% of the cation sites, as a (0001) film at -3% biaxial strain", "series": ["ZnO with n Be on cation sites, in a cell of 48 formula units, as a film at -3% strain: the number n changes", "ZnO with 12 Be on cation sites, in a cell of 48 formula units, as a film: the strain changes", "ZnO with 12 X on cation sites, in a cell of 48 formula units, as a film at -3% strain: the element X changes"], "method": "Plane-wave PAW DFT in our DFT code, with static nuclei, in a neutral periodic cell of 48 formula units, Zn36Be12O48. Structures were searched with the learned potential PET-MAD, which also proposed the steps, and relaxed on r²SCAN+rVV10's forces at the k-point (¼, ¼, ¼). Values in r²SCAN, PBEsol and LDA are each relaxed again in that functional, on its own lattice, and HSE06's are single points on the r²SCAN+rVV10 structures. Energies, gaps and charges are taken on four k-points that include Γ, after a search for lower electronic states, which also tries spin in the main method, and in the others if the gap is narrow. A gap is between the last filled and the first empty level there, a defect's included. The smooth cutoff is centred at 570 eV, or 510 eV in HSE06. The film is a bulk cell with no surfaces, whose plane is held at this strain from the same composition's stress-free wurtzite phase (positive is tensile). Its height is free. The cations are in one fixed quasi-random arrangement. Coordinations are Hoppe's effective ones, with their weighted bond lengths. The dopants' and vacancies' sites aren't searched again in the reversed state, so it can differ in energy. Uniform reversal is a climbing elastic band on which the columns of atoms along c are held in step. The atoms are otherwise free. A barrier is its top over the starting state. That top wasn't tested for a second unstable direction, so a lower way may lie beside it. The polarisation is half the charge that a reversal moves along c, by Berry phases. Those phases, and the images' and the reversed state's energies, are at (¼, ¼, ¼). The steepest slope is the field along c at which the band's own path would run downhill throughout. Nothing is relaxed in a field, so it only estimates the intrinsic coercive field. Real films switch by nuclei and moving walls, at lower fields. The free path holds no atoms, and its barrier depends on the cell's size. It was searched with PET-MAD, on which its way between the saddles rests. The other methods have only the saddle that is highest in the main one.", "known_errors": ["The checks against measurements give mean differences, for r²SCAN+rVV10 unless another method is named. Our marks were set beforehand. A value's is in brackets, and changes between compositions or stresses have to be within 50% of their size, with 80% going the right way.", "The polarisation, against the remanent one of AlScN, AlBN, AlYN, AlGdN, GaScN and ZnMgO films: 7% off on 15 values (mark 10%); the changes are 37% off; 6 of 6 go the right way. This met our marks.", "The steepest slope of a uniform reversal's energy against its polarisation, in stress-free cells, against alloy films' coercive fields: 4.0 times as large on 9 values (mark 50%). This missed our marks. In clamped AlScN it's 6 times. Films switch by nuclei and moving walls.", "That slope's relative changes, against those of coercive fields: the changes are 39% off; 12 of 14 go the right way. This met our marks.", "Barriers have no measured values. Other dopants weren't checked, nor the effects of vacancies.", "VASP's r²SCAN+rVV10 differs by 1% on 6 barriers (of 228 meV per formula unit on average).", "In undoped crystals, on 24 barriers (of 409 meV per formula unit on average), the differences from the RPA are 3% for r²SCAN+rVV10, 4% for r²SCAN, 8% for PBEsol, 4% for LDA and 2% for HSE06.", "The free path is searched twice, the second time harder, and the lower sound one is kept. ", "Our DFT code warns that the Berry phases' mesh is coarse, but 2×2×4 k-points changed 7 polarisations by 0.2% at most.", "Another quasi-random arrangement of the dopants changed 12 uniform barriers by 4% on average, and 19 meV per formula unit at most."], "doubts": ["Some of these results are doubtful; see the notes after them."], "starting_state": {"r²SCAN+rVV10": {"a_A": 2.996, "c_A": 5.132, "c_over_a": 1.713, "mean_u": 0.3695, "least_and_most_buckling_of_a_column_A": [0.25, 0.88], "volume_per_cation_site_A3": 19.95, "by_element": {"Zn": {"coordination": 4.0, "bond_A": 1.94, "bader_charge_e": 1.28}, "Be": {"coordination": 3.9, "bond_A": 1.653, "bader_charge_e": 1.76}, "O": {"coordination": 3.4, "bond_A": 1.815, "bader_charge_e": -1.4}}, "mean_stress_in_the_plane_GPa": -8.5}, "gap_eV": {"r²SCAN+rVV10": 2.06, "HSE06": 3.39}}, "uniform_reversal": {"by the layered hexagonal structure": {"motion": "Each buckled layer flattens, and buckles the other way.", "barrier_meV_per_formula_unit": {"r²SCAN+rVV10": 309.0, "r²SCAN": 286.4, "PBEsol": 289.5, "HSE06": 271.4}, "polarisation_uC_per_cm2": {"r²SCAN+rVV10": 104.5, "r²SCAN": 103.4, "PBEsol": 104.4, "LDA": 108.5}, "steepest_slope_as_a_field_there_and_back_MV_per_cm": {"r²SCAN+rVV10": [45.0, 48.6], "PBEsol": [43.6, 46.4]}, "reversed_state's_energy_meV_per_formula_unit": {"r²SCAN+rVV10": -3.5, "r²SCAN": -2.3, "PBEsol": -3.4, "LDA": -3.7}, "no_field": "In r²SCAN and LDA the band takes another way, or is too irregular for one.", "r²SCAN+rVV10": {"anions'_mean_travel_against_the_cations_A": 1.35, "effective_charge_of_an_anion_over_that_travel_e": -1.93, "images": {"charge_switched_uC_per_cm2": [0.0, 2.3, 12.7, 29.7, 46.8, 63.8, 81.5, 102.3, 103.7, 119.3, 134.8, 149.3, 163.8, 179.9, 196.4, 207.1, 209.0], "energy_meV_per_formula_unit": [0.0, 14.4, 71.1, 159.9, 235.8, 285.4, 306.5, 308.8, 309.2, 308.7, 302.9, 281.6, 237.3, 164.4, 73.2, 10.9, -3.5], "largest_force_left_eV_per_A": 0.08}}, "top": {"r²SCAN+rVV10": {"a_A": 2.996, "c_A": 5.619, "c_over_a": 1.876, "mean_u": 0.5004, "least_and_most_buckling_of_a_column_A": [-0.22, 0.04], "volume_per_cation_site_A3": 21.84, "by_element": {"Zn": {"coordination": 3.5, "bond_A": 1.907, "bader_charge_e": 1.29}, "Be": {"coordination": 3.0, "bond_A": 1.538, "bader_charge_e": 1.75}, "O": {"coordination": 2.6, "bond_A": 1.73, "bader_charge_e": -1.4}}, "mean_stress_in_the_plane_GPa": -11.2}, "gap_eV": {"r²SCAN+rVV10": 1.94, "HSE06": 3.25}}}}, "lowest_free_path_found": {"search": "PET-MAD relaxed 10 paths, towards 1 reversed state. The one that was kept, by its r²SCAN+rVV10 top, began as the route by the layered hexagonal structure, taken by single columns. It has 22 high summits in PET-MAD, of which r²SCAN+rVV10 refined 1.", "barrier_meV_per_formula_unit": {"r²SCAN+rVV10": 51.7, "r²SCAN": 43.1, "PBEsol": 44.0, "LDA": 55.0, "HSE06": 28.4}, "r²SCAN+rVV10": {"barrier_eV_per_cell": 2.48, "barrier_over_the_lowest_uniform_one": 0.17, "columns_at_the_top": {"under a fifth of the way": 10, "on their way": 1, "over four fifths of the way": 13}}, "top": {"r²SCAN+rVV10": {"a_A": 2.996, "c_A": 5.345, "c_over_a": 1.784, "mean_u": 0.5144, "least_and_most_buckling_of_a_column_A": [-0.96, 0.9], "volume_per_cation_site_A3": 20.77, "by_element": {"Zn": {"coordination": 3.9, "bond_A": 1.942, "bader_charge_e": 1.29}, "Be": {"coordination": 3.8, "bond_A": 1.643, "bader_charge_e": 1.76}, "O": {"coordination": 3.3, "bond_A": 1.811, "bader_charge_e": -1.41}}, "mean_stress_in_the_plane_GPa": -6.8}, "gap_eV": {"r²SCAN+rVV10": 2.0, "HSE06": 3.35}}}, "changes": {"from": "ZnO with Be on 25% of the cation sites, as a (0001) film at 0% biaxial strain", "the barrier to uniform reversal by the layered hexagonal structure, in meV per formula unit": {"r²SCAN+rVV10": 73.3, "r²SCAN": 62.3, "PBEsol": 57.9, "HSE06": 38.7, "methods_agree_on_the_sign": "yes among these, but there is no value in LDA"}, "the barrier on the lowest free path found, in meV per formula unit": {"r²SCAN+rVV10": -0.7, "r²SCAN": -3.3, "PBEsol": -2.9, "LDA": 0.7, "HSE06": -10.5, "methods_agree_on_the_sign": "too close to tell"}, "the polarisation that reverses by the layered hexagonal structure, in μC/cm²": {"r²SCAN+rVV10": 11.9, "r²SCAN": 11.4, "PBEsol": 11.6, "LDA": 13.1, "methods_agree_on_the_sign": "yes"}}, "r²SCAN+rVV10_structure_at_the_top_by_the_layered_hexagonal_structure": {"cell_A": [[8.988, 0.0, 0.0], [0.0, 10.378, 0.0], [0.0, 0.0, 11.238]], "fractional_positions": {"Zn": "0.0123 0.9767 0.9734; 0.1950 0.2380 0.9928; 0.9743 0.1821 0.1500; 0.1724 0.4326 0.1577; 0.0223 0.9935 0.4738; 0.1447 0.2469 0.3812; 0.0156 0.1565 0.7610; 0.1658 0.4188 0.7249; 0.9995 0.5244 0.9521; 0.9980 0.6708 0.1819; 0.1761 0.9116 0.1997; 0.0122 0.5012 0.4514; 0.1789 0.7327 0.4002; 0.9938 0.6973 0.6979; 0.1829 0.9181 0.7120; 0.3572 0.1633 0.2192; 0.5205 0.4250 0.2393; 0.4749 0.2459 0.4490; 0.3497 0.4994 0.9370; 0.4796 0.7668 0.9442; 0.5264 0.8943 0.2650; 0.4747 0.7481 0.5087; 0.4715 0.9320 0.7050; 0.8126 0.2393 0.9255; 0.7184 0.1765 0.3116; 0.6763 0.9920 0.5044; 0.8629 0.2541 0.5448; 0.6274 0.1927 0.6840; 0.8288 0.4333 0.7355; 0.6453 0.4781 0.9633; 0.8124 0.7495 0.9672; 0.8369 0.9064 0.2209; 0.6609 0.4938 0.4944; 0.8353 0.7448 0.4686; 0.6460 0.6571 0.7316; 0.8065 0.9309 0.7682", "Be": "0.1793 0.7612 0.9848; 0.3602 0.9911 0.0259; 0.5047 0.2246 0.0026; 0.3304 0.9934 0.4211; 0.3112 0.1872 0.7035; 0.4701 0.4242 0.7007; 0.3573 0.6578 0.2099; 0.3307 0.4934 0.4458; 0.3213 0.6665 0.7088; 0.6568 0.0069 0.9895; 0.8417 0.4324 0.2163; 0.6700 0.6564 0.2224", "O": "0.9966 0.9974 0.1626; 0.1712 0.2504 0.1942; 0.9780 0.1613 0.4409; 0.1885 0.4171 0.4281; 0.0104 0.9793 0.7833; 0.1596 0.2480 0.6787; 0.0013 0.1671 0.9691; 0.1677 0.4109 0.9554; 0.9738 0.4919 0.1484; 0.2045 0.7278 0.2164; 0.9813 0.6645 0.3804; 0.1868 0.9144 0.4080; 0.0077 0.5266 0.7535; 0.1854 0.7473 0.6671; 0.0199 0.7068 0.9983; 0.2118 0.9073 0.0025; 0.3668 0.9839 0.2008; 0.5329 0.2474 0.2567; 0.3153 0.1384 0.4139; 0.4807 0.4270 0.4444; 0.3212 0.0478 0.7461; 0.4445 0.2779 0.6885; 0.3641 0.1413 0.0086; 0.4872 0.3716 0.9936; 0.3519 0.5147 0.1878; 0.5130 0.7153 0.2376; 0.3217 0.6339 0.4765; 0.4713 0.9263 0.4723; 0.3433 0.5186 0.7345; 0.4624 0.7524 0.7135; 0.3033 0.6752 0.9409; 0.5136 0.9305 0.9961; 0.6961 0.9919 0.3092; 0.8507 0.2895 0.2388; 0.6668 0.1845 0.4980; 0.8530 0.4357 0.5339; 0.6527 0.0110 0.6838; 0.8274 0.2399 0.7309; 0.6534 0.1539 0.9958; 0.8293 0.4195 0.9169; 0.7061 0.5159 0.2538; 0.7942 0.7407 0.1672; 0.6633 0.6738 0.5252; 0.8633 0.9051 0.5359; 0.6263 0.4758 0.7023; 0.8209 0.7481 0.7678; 0.6382 0.6517 0.9286; 0.7988 0.9362 0.9517"}}, "notes_on_the_results": {"doubts": ["In LDA the band by the layered hexagonal structure settled on another way than in r²SCAN+rVV10, so its top (326.0 meV per formula unit) isn't counted as this route's barrier.", "In r²SCAN+rVV10 the band by the layered hexagonal structure turns sharply at its highest image, which thus wasn't climbing when the band ended. So that barrier is only that image's height, and may be no saddle's.", "On the free path HSE06 has only a point at the r²SCAN+rVV10 top, and is much lower there. Its own top may lie elsewhere on that path and be higher."]}, "run_times": ["one route's r²SCAN+rVV10 relaxations and elastic bands in our DFT code, with starts and steps from PET-MAD (96 atoms): 1,538 s on 8 vCPUs (AMD EPYC 9755).", "a search for paths with PET-MAD, and its r²SCAN+rVV10 saddles in our DFT code, 2 runs (96 atoms): 2,527 to 4,108 s each on 16 vCPUs (AMD EPYC 9755, Intel Xeon 6975P-C).", "r²SCAN+rVV10 single points in our DFT code, with a search for lower electronic states and Bader charges (96 atoms): 433 s on 8 vCPUs (AMD EPYC 9755).", "the phases, bands and saddle relaxed again in r²SCAN, in our DFT code, with steps from PET-MAD (96 atoms): 956 s on 8 vCPUs (AMD EPYC 9755).", "r²SCAN single points in our DFT code, with a search for lower electronic states (96 atoms): 161 s on 8 vCPUs (AMD EPYC 9755).", "the phases, bands and saddle relaxed again in PBEsol, in our DFT code, with steps from PET-MAD (96 atoms): 844 s on 8 vCPUs (AMD EPYC 9755).", "PBEsol single points in our DFT code, with a search for lower electronic states (96 atoms): 81 s on 8 vCPUs (AMD EPYC 9755).", "the phases, bands and saddle relaxed again in LDA, in our DFT code, with steps from PET-MAD (96 atoms): 2,101 s on 8 vCPUs (AMD EPYC 9755).", "LDA single points in our DFT code, with a search for lower electronic states (96 atoms): 64 s on 8 vCPUs (AMD EPYC 9755).", "HSE06 single points in our DFT code, with a search for lower electronic states (96 atoms): 31 s on one H100.", "r²SCAN+rVV10 single points in our DFT code, with a search for lower electronic states and Berry phases (96 atoms): 200 s on 8 vCPUs (AMD EPYC 9755).", "r²SCAN single points in our DFT code, with a search for lower electronic states and Berry phases (96 atoms): 238 s on 8 vCPUs (AMD EPYC 9755).", "PBEsol single points in our DFT code, with a search for lower electronic states and Berry phases (96 atoms): 219 s on 8 vCPUs (AMD EPYC 9755).", "LDA single points in our DFT code, with a search for lower electronic states and Berry phases (96 atoms): 237 s on 8 vCPUs (AMD EPYC 9755)."]}